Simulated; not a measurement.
{"formula": "Pd2ZrAl", "space_group": "Fm-3m", "property": "formation and cohesive energy", "units": {"formation energy": "eV per atom", "cohesive energy": "eV per atom"}, "notes": ["These energies are for 0 K, without zero-point motion, and without spin–orbit coupling unless their method names it.", "The starting structure is a calculated one from the Materials Project, with 4 atoms in the primitive cell.", "A method without structure_from relaxed the crystal itself. Its time sums all of its runs on this crystal, with any search of magnetic orders. A method with structure_from starts from that ground state, whose runs its time leaves out, and so does one with relaxed_again_from, which then relaxes the crystal by its own method. Runs on elements and free atoms, which many crystals share, are mostly left out too. Machines differ, so like runs' times can differ severalfold. K-points are counted before symmetry."], "calculated": {"learned potentials": [{"method": "MACE-MPA-0 (a learned potential that was trained on PBE), at its own relaxed structure and not DFT's", "program": "UPET 0.3.1; MACE 0.3.16; ASE 3.30", "values": {"formation energy": -0.801}, "vCPU_hours": 0.58, "longest_run": "The learned potentials MACE-MPA-0, PET-MAD, PET-OMat and PET-OMATPES, relaxation in each (34 atoms): 37 s on 4 vCPUs (AMD EPYC)", "time_is_shared_with": ["PET-MAD", "PET-OMATPES", "PET-OMat"]}, {"method": "PET-MAD (a learned potential that was trained on r²SCAN), at its own relaxed structure and not DFT's", "program": "UPET 0.3.1; MACE 0.3.16; ASE 3.30", "values": {"formation energy": -0.837}, "vCPU_hours": 0.58, "longest_run": "The learned potentials MACE-MPA-0, PET-MAD, PET-OMat and PET-OMATPES, relaxation in each (34 atoms): 37 s on 4 vCPUs (AMD EPYC)", "time_is_shared_with": ["PET-OMATPES", "PET-OMat", "MACE-MPA-0"]}, {"method": "PET-OMat (a learned potential that was trained on PBE), at its own relaxed structure and not DFT's", "program": "UPET 0.3.1; MACE 0.3.16; ASE 3.30", "values": {"formation energy": -0.81}, "vCPU_hours": 0.58, "longest_run": "The learned potentials MACE-MPA-0, PET-MAD, PET-OMat and PET-OMATPES, relaxation in each (34 atoms): 37 s on 4 vCPUs (AMD EPYC)", "time_is_shared_with": ["PET-MAD", "PET-OMATPES", "MACE-MPA-0"]}, {"method": "PET-OMATPES (a learned potential that was trained on r²SCAN), at its own relaxed structure and not DFT's", "program": "UPET 0.3.1; MACE 0.3.16; ASE 3.30", "values": {"formation energy": -0.839}, "vCPU_hours": 0.58, "longest_run": "The learned potentials MACE-MPA-0, PET-MAD, PET-OMat and PET-OMATPES, relaxation in each (34 atoms): 37 s on 4 vCPUs (AMD EPYC)", "time_is_shared_with": ["PET-MAD", "PET-OMat", "MACE-MPA-0"]}], "the local density approximation": [{"method": "LDA", "program": "our DFT code", "notes": ["Its PAW files were made for PBE, and in tests two programs' LDA formation energies typically differed by 0.01 eV per atom, and by 0.02 in oxides."], "values": {"formation energy": -0.835}, "vCPU_hours": 0.12, "longest_run": "Our DFT code, LDA single point (8 atoms, 256 k-points, spin-polarised, light settings): 20 s on 4 vCPUs (Intel Xeon)"}], "GGAs": [{"method": "BLYP", "program": "our DFT code", "values": {"formation energy": -0.807}, "vCPU_hours": 0.084, "longest_run": "Our DFT code, BLYP single point with band energies (4 atoms, 9×9×9 k-mesh, bands at 108 k-points): 16 s on 4 vCPUs (Intel Xeon)", "notes_on_the_results": {"notes": ["Its formation energy is from fcc Pd (space group Fm-3m, ferromagnetic in BLYP, unlike the real metal), hcp Zr (space group P6_3/mmc) and fcc Al (space group Fm-3m)."]}}, {"method": "PBE", "program": "VASP 6.6.1", "values": {"formation energy": -0.808}, "notes_on_the_results": {"notes": ["Its formation energy is from fcc Pd (space group Fm-3m, ferromagnetic in PBE, unlike the real metal), hcp Zr (space group P6_3/mmc) and fcc Al (space group Fm-3m)."]}}, {"method": "PBE", "program": "our DFT code", "values": {"formation energy": -0.805}, "vCPU_hours": 0.14, "longest_run": "Our DFT code, PBE relaxation (4 atoms, 15×15×15 k-mesh, 4 steps): 26 s on 4 vCPUs (Intel Xeon)"}, {"method": "PBEsol", "program": "our DFT code", "values": {"formation energy": -0.824}, "vCPU_hours": 0.1, "longest_run": "Our DFT code, PBEsol relaxation (4 atoms, 15×15×15 k-mesh, 4 steps): 26 s on 4 vCPUs (Intel Xeon)"}, {"method": "PBEsol", "program": "VASP 6.6.1", "values": {"formation energy": -0.828}, "notes_on_the_results": {"notes": ["Its formation energy is from fcc Pd (space group Fm-3m, ferromagnetic in PBEsol, unlike the real metal), hcp Zr (space group P6_3/mmc) and fcc Al (space group Fm-3m)."]}}, {"method": "revPBE", "program": "our DFT code", "values": {"formation energy": -0.796}, "vCPU_hours": 0.12, "longest_run": "Our DFT code, revPBE single point (8 atoms, 256 k-points, spin-polarised, light settings): 21 s on 4 vCPUs (Intel Xeon)", "notes_on_the_results": {"notes": ["Its formation energy is from fcc Pd (space group Fm-3m, ferromagnetic in revPBE, unlike the real metal), hcp Zr (space group P6_3/mmc) and fcc Al (space group Fm-3m)."]}}, {"method": "RPBE", "program": "our DFT code", "values": {"formation energy": -0.791}, "vCPU_hours": 0.082, "longest_run": "Our DFT code, RPBE single point with band energies (4 atoms, 9×9×9 k-mesh, bands at 108 k-points): 17 s on 4 vCPUs (Intel Xeon)", "notes_on_the_results": {"notes": ["Its formation energy is from fcc Pd (space group Fm-3m, ferromagnetic in RPBE, unlike the real metal), hcp Zr (space group P6_3/mmc) and fcc Al (space group Fm-3m)."]}}], "GGAs with dispersion forces": [{"method": "BEEF-vdW", "program": "VASP 6.6.1", "values": {"formation energy": -0.774}, "notes_on_the_results": {"notes": ["Its formation energy is from fcc Pd (space group Fm-3m, ferromagnetic in BEEF-vdW, unlike the real metal), hcp Zr (space group P6_3/mmc) and fcc Al (space group Fm-3m)."]}}, {"method": "optB86b-vdW", "program": "VASP 6.6.1", "values": {"formation energy": -0.817}, "notes_on_the_results": {"notes": ["Its formation energy is from fcc Pd (space group Fm-3m, ferromagnetic in optB86b-vdW, unlike the real metal), hcp Zr (space group P6_3/mmc) and fcc Al (space group Fm-3m)."]}}, {"method": "optB88-vdW", "program": "VASP 6.6.1", "values": {"formation energy": -0.819}, "notes_on_the_results": {"notes": ["Its formation energy is from fcc Pd (space group Fm-3m, ferromagnetic in optB88-vdW, unlike the real metal), hcp Zr (space group P6_3/mmc) and fcc Al (space group Fm-3m)."]}}, {"method": "PBE+D3", "program": "our DFT code", "values": {"formation energy": -0.813}, "vCPU_hours": 0.11, "longest_run": "Our DFT code, PBE+D3 single point (8 atoms, 256 k-points, spin-polarised, light settings): 25 s on 4 vCPUs (Intel Xeon)"}, {"method": "rev-vdW-DF2", "program": "VASP 6.6.1", "values": {"formation energy": -0.821}, "notes_on_the_results": {"notes": ["Its formation energy is from fcc Pd (space group Fm-3m, ferromagnetic in rev-vdW-DF2, unlike the real metal), hcp Zr (space group P6_3/mmc) and fcc Al (space group Fm-3m)."]}}, {"method": "revPBE+D3", "program": "our DFT code", "values": {"formation energy": -0.808}, "vCPU_hours": 0.11, "longest_run": "Our DFT code, revPBE+D3 single point (8 atoms, 256 k-points, spin-polarised, light settings): 23 s on 4 vCPUs (Intel Xeon)"}, {"method": "rVV10", "program": "VASP 6.6.1", "values": {"formation energy": -0.775}, "notes_on_the_results": {"notes": ["Its formation energy is from fcc Pd (space group Fm-3m, ferromagnetic in rVV10, unlike the real metal), hcp Zr (space group P6_3/mmc) and fcc Al (space group Fm-3m)."]}}, {"method": "vdW-DF-cx", "program": "VASP 6.6.1", "values": {"formation energy": -0.821}}, {"method": "vdW-DF2", "program": "VASP 6.6.1", "values": {"formation energy": -0.759}, "notes_on_the_results": {"notes": ["Its formation energy is from fcc Pd (space group Fm-3m, ferromagnetic in vdW-DF2, unlike the real metal), hcp Zr (space group P6_3/mmc) and fcc Al (space group Fm-3m)."]}}, {"method": "vdW-DF3-opt2", "program": "VASP 6.6.1", "values": {"formation energy": -0.823}, "notes_on_the_results": {"notes": ["Its formation energy is from fcc Pd (space group Fm-3m, ferromagnetic in vdW-DF3-opt2, unlike the real metal), hcp Zr (space group P6_3/mmc) and fcc Al (space group Fm-3m)."]}}, {"method": "BEEF-vdW, with its ensemble's spread", "program": "VASP 6.6.1", "relaxed_again_from": "r²SCAN", "uncertainty_of_the_calculation": {"formation energy": 0.08}, "values": {"formation energy": -0.774}}], "meta-GGAs": [{"method": "LAK", "program": "VASP 6.6.1", "values": {"formation energy": -0.706}, "notes_on_the_results": {"notes": ["Its formation energy is from fcc Pd (space group Fm-3m, ferromagnetic in LAK, unlike the real metal), hcp Zr (space group P6_3/mmc) and fcc Al (space group Fm-3m)."]}}, {"method": "MS2", "program": "VASP 6.6.1", "values": {"formation energy": -0.825}, "notes_on_the_results": {"notes": ["Its formation energy is from fcc Pd (space group Fm-3m, ferromagnetic in MS2, unlike the real metal), hcp Zr (space group P6_3/mmc) and fcc Al (space group Fm-3m)."]}}, {"method": "OFR2", "program": "VASP 6.6.1", "notes": ["In our tests this functional took one or more elements, which it isn't run on, to energies that seem too low by over 0.1 eV per atom. A compound could do the same."], "values": {"formation energy": -0.815}, "notes_on_the_results": {"notes": ["Its formation energy is from fcc Pd (space group Fm-3m, ferromagnetic in OFR2, unlike the real metal), hcp Zr (space group P6_3/mmc) and fcc Al (space group Fm-3m)."]}}, {"method": "revTPSS", "program": "VASP 6.6.1", "notes": ["In our tests this functional took one or more elements, which it isn't run on, to energies that seem too low by over 0.1 eV per atom. A compound could do the same."], "values": {"formation energy": -0.801}, "notes_on_the_results": {"notes": ["Its formation energy is from fcc Pd (space group Fm-3m, ferromagnetic in revTPSS, unlike the real metal), hcp Zr (space group P6_3/mmc) and fcc Al (space group Fm-3m)."]}}, {"method": "r²SCAN", "program": "our DFT code", "values": {"formation energy": -0.828, "cohesive energy": 5.2}, "vCPU_hours": 0.079, "longest_run": "Our DFT code, r²SCAN relaxation (4 atoms, 15×15×15 k-mesh, 4 steps): 12 s on 4 vCPUs (AMD EPYC)", "notes_on_the_results": {"notes": ["Its formation energy is from fcc Pd (space group Fm-3m, ferromagnetic in r²SCAN, unlike the real metal; the moments lower it by about 10 meV per atom), ω-Zr (space group P6/mmm, lower in r²SCAN than its usual form) and fcc Al (space group Fm-3m)."]}}, {"method": "r²SCAN", "program": "VASP 6.6.1", "values": {"formation energy": -0.83, "cohesive energy": 5.2}, "notes_on_the_results": {"notes": ["Its formation energy is from fcc Pd (space group Fm-3m, ferromagnetic in r²SCAN, unlike the real metal; the moments lower it by about 10 meV per atom), ω-Zr (space group P6/mmm, lower in r²SCAN than its usual form) and fcc Al (space group Fm-3m)."]}}, {"method": "r²SCAN", "program": "ABINIT 10.8.3", "values": {"formation energy": -0.822}, "notes_on_the_results": {"notes": ["Its formation energy is from fcc Pd (space group Fm-3m, ferromagnetic in r²SCAN, unlike the real metal; the moments lower it by about 10 meV per atom), ω-Zr (space group P6/mmm, lower in r²SCAN than its usual form) and fcc Al (space group Fm-3m)."]}}, {"method": "r²SCAN+D3", "program": "our DFT code", "values": {"formation energy": -0.832}, "vCPU_hours": 0.11, "longest_run": "Our DFT code, r²SCAN+D3 relaxation (4 atoms, 15×15×15 k-mesh, 4 steps): 31 s on 4 vCPUs (Intel Xeon)", "notes_on_the_results": {"notes": ["Its formation energy is from fcc Pd (space group Fm-3m, ferromagnetic in r²SCAN+D3, unlike the real metal; the moments lower it by about 10 meV per atom), ω-Zr (space group P6/mmm; r²SCAN+D3 puts this form 16 meV per atom lower than hcp Zr) and fcc Al (space group Fm-3m)."]}}, {"method": "r²SCAN+D4", "program": "our DFT code", "values": {"formation energy": -0.825}, "vCPU_hours": 0.081, "longest_run": "Our DFT code, r²SCAN+D4 single point (8 atoms, 256 k-points, spin-polarised, light settings): 30 s on 4 vCPUs (Intel Xeon)", "notes_on_the_results": {"notes": ["Its formation energy is from fcc Pd (space group Fm-3m, ferromagnetic in r²SCAN+D4, unlike the real metal; the moments lower it by about 10 meV per atom), ω-Zr (space group P6/mmm; r²SCAN+D4 puts this form 13 meV per atom lower than hcp Zr) and fcc Al (space group Fm-3m)."]}}, {"method": "r²SCAN+rVV10", "program": "our DFT code", "values": {"formation energy": -0.823, "cohesive energy": 5.48}, "vCPU_hours": 0.13, "longest_run": "Our DFT code, r²SCAN+rVV10 single point with band energies (4 atoms, 9×9×9 k-mesh, bands at 132 k-points): 17 s on 4 vCPUs (Intel Xeon)", "notes_on_the_results": {"notes": ["Its formation energy is from fcc Pd (space group Fm-3m, ferromagnetic in r²SCAN+rVV10, unlike the real metal; the moments lower it by about 10 meV per atom), ω-Zr (space group P6/mmm, lower in r²SCAN+rVV10 than its usual form) and fcc Al (space group Fm-3m)."]}}, {"method": "r²SCAN-L", "program": "VASP 6.6.1", "notes": ["In our tests this functional took one or more elements, which it isn't run on, to energies that seem too low by over 0.1 eV per atom. A compound could do the same."], "values": {"formation energy": -0.763}, "notes_on_the_results": {"notes": ["Its formation energy is from fcc Pd (space group Fm-3m, ferromagnetic in r²SCAN-L, unlike the real metal), hcp Zr (space group P6_3/mmc) and fcc Al (space group Fm-3m)."]}}, {"method": "SCAN", "program": "VASP 6.6.1", "values": {"formation energy": -0.927}, "notes_on_the_results": {"notes": ["Its formation energy is from fcc Pd (space group Fm-3m, ferromagnetic in SCAN, unlike the real metal), ω-Zr (space group P6/mmm; SCAN puts this form 15 meV per atom lower than hcp Zr) and fcc Al (space group Fm-3m)."]}}], "hybrid functionals": [{"method": "B3LYP", "program": "our DFT code", "values": {"formation energy": -0.928}, "vCPU_hours": 0.62, "longest_run": "Our DFT code, B3LYP relaxation (4 atoms, 7×7×7 k-mesh, 5 steps): 50 s on 16 vCPUs (AMD EPYC)", "notes_on_the_results": {"notes": ["Its formation energy is from fcc Pd (space group Fm-3m, ferromagnetic in the lowest state that our search found in B3LYP, unlike the real metal), hcp Zr (space group P6_3/mmc) and fcc Al (space group Fm-3m)."]}}, {"method": "HSE06", "program": "our DFT code", "values": {"formation energy": -0.936}, "vCPU_hours": 0.45, "longest_run": "Our DFT code, HSE06 relaxation (4 atoms, 7×7×7 k-mesh, 4 steps): 35 s on 16 vCPUs (AMD EPYC)", "notes_on_the_results": {"notes": ["Its formation energy is from fcc Pd (space group Fm-3m, ferromagnetic in the lowest state that our search found in HSE06, unlike the real metal; the moments lower it by about 50 meV per atom), hcp Zr (space group P6_3/mmc) and fcc Al (space group Fm-3m)."]}}, {"method": "HSE06", "program": "VASP 6.6.1", "values": {"formation energy": -0.935}, "notes_on_the_results": {"notes": ["Its formation energy is from fcc Pd (space group Fm-3m, ferromagnetic in the lowest state that our search found in HSE06, unlike the real metal; the moments lower it by about 50 meV per atom), hcp Zr (space group P6_3/mmc) and fcc Al (space group Fm-3m)."]}}, {"method": "HSE06+D3", "program": "our DFT code", "values": {"formation energy": -0.951}, "vCPU_hours": 0.52, "longest_run": "Our DFT code, HSE06+D3 relaxation (4 atoms, 7×7×7 k-mesh, 5 steps): 39 s on 16 vCPUs (AMD EPYC)", "notes_on_the_results": {"notes": ["Its formation energy is from fcc Pd (space group Fm-3m, ferromagnetic in the lowest state that our search found in HSE06+D3, unlike the real metal; the moments lower it by about 50 meV per atom), ω-Zr (space group P6/mmm; HSE06+D3 puts this form 19 meV per atom lower than hcp Zr) and fcc Al (space group Fm-3m)."]}}, {"method": "HSEsol", "program": "our DFT code", "values": {"formation energy": -0.951}, "vCPU_hours": 0.8, "longest_run": "Our DFT code, HSEsol single point (4 atoms, 7×7×7 k-mesh, spin-polarised): 71 s on 16 vCPUs (AMD EPYC)", "notes_on_the_results": {"notes": ["Its formation energy is from fcc Pd (space group Fm-3m, ferromagnetic in the lowest state that our search found in HSEsol, unlike the real metal), ω-Zr (space group P6/mmm; HSEsol puts this form 12 meV per atom lower than hcp Zr) and fcc Al (space group Fm-3m)."]}}, {"method": "PBE0", "program": "our DFT code", "values": {"formation energy": -0.952}, "vCPU_hours": 0.81, "longest_run": "Our DFT code, PBE0 single point (4 atoms, 7×7×7 k-mesh, spin-polarised): 71 s on 16 vCPUs (AMD EPYC)", "notes_on_the_results": {"notes": ["Its formation energy is from fcc Pd (space group Fm-3m, ferromagnetic in the lowest state that our search found in PBE0, unlike the real metal), hcp Zr (space group P6_3/mmc) and fcc Al (space group Fm-3m)."]}}, {"method": "r²SCAN0", "program": "our DFT code", "values": {"formation energy": -0.975}, "vCPU_hours": 0.65, "longest_run": "Our DFT code, r²SCAN0 single point (4 atoms, 7×7×7 k-mesh, spin-polarised): 50 s on 16 vCPUs (Intel Xeon)", "notes_on_the_results": {"notes": ["Its formation energy is from fcc Pd (space group Fm-3m, ferromagnetic in the lowest state that our search found in r²SCAN0, unlike the real metal), ω-Zr (space group P6/mmm; r²SCAN0 puts this form 18 meV per atom lower than hcp Zr) and fcc Al (space group Fm-3m)."]}}, {"method": "r²SCANh", "program": "our DFT code", "values": {"formation energy": -0.89}, "vCPU_hours": 0.69, "longest_run": "Our DFT code, r²SCANh single point (4 atoms, 7×7×7 k-mesh, spin-polarised): 50 s on 16 vCPUs (Intel Xeon)", "notes_on_the_results": {"notes": ["Its formation energy is from fcc Pd (space group Fm-3m, ferromagnetic in the lowest state that our search found in r²SCANh, unlike the real metal), ω-Zr (space group P6/mmm; r²SCANh puts this form 13 meV per atom lower than hcp Zr) and fcc Al (space group Fm-3m)."]}}], "the RPA": [{"method": "RPA", "program": "VASP 6.6.1", "structure_from": "r²SCAN", "qualified_as": {"formation energy": "from hcp Zr"}, "uncertainty_of_the_calculation": {"formation energy": 0.03, "cohesive energy": 0.1}, "notes": ["The RPA's orbitals, r²SCAN's and not PBEsol's, were chosen here partly because they matched measured energies and volumes slightly better, in tests that may have included this crystal."], "values": {"formation energy": -0.83, "cohesive energy": 4.91}}]}, "without_a_value": [{"methods": ["AM05 in VASP"], "why": "It ran, and gave no value of this that we count. Its report says: Elemental Zr couldn't be calculated in AM05, so there is no formation energy."}, {"methods": ["AFQMC on cohesion, on r²SCAN in our DFT code"], "why": "Our set-up doesn't run it: This set-up of AFQMC has no energy for a free atom of Pd."}, {"methods": ["diffusion Monte Carlo on cohesion, on r²SCAN in our DFT code"], "why": "Our set-up doesn't run it: As it's set up here, diffusion Monte Carlo takes only an insulator without moments, and this crystal isn't one."}]}